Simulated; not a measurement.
{"formula": "NiBiAs", "space_group": "P2_1/c", "property": "plasma frequency and Fermi velocity", "method": {"name": "r²SCAN", "program": "The DFT code and BoltzTraP2 26.3.1", "known_error": "In our tests on 28 metals, its plasma frequencies missed the measured ones by 13% in the median and were mostly too high, most of all in the magnets Fe and FeSn, at 1.7 and 2.6 times the measured."}, "notes": ["BoltzTraP2 interpolated the bands from 672 irreducible k-points. The sums over the Fermi surface are at 300 K, without spin–orbit coupling. The plasma frequency is Drude's, unscreened. All electrons are taken to have one mean free path λ, which isn't calculated. Correlations that make electrons heavier are left out."], "values": {"plasma_frequency_eV": 4.12, "rms_fermi_velocity_1e5_m_per_s": 5.52, "resistivity_times_mean_free_path_1e-16_ohm_m2": 16.9, "lowest_plasma_frequency_eV": 3.93, "highest_plasma_frequency_eV": 4.29, "resistivity_times_mean_free_path_along_best_axis_1e-16_ohm_m2": 16.0, "resistivity_times_mean_free_path_along_worst_axis_1e-16_ohm_m2": 18.1}, "structure": {"cell": {"a": 6.443, "b": 6.315, "c": 6.469, "beta": 115.62}, "sites": [["Ni", "4e", 0.1947, 0.0206, 0.1994], ["Bi", "4e", 0.3476, 0.6363, 0.1333], ["As", "4e", 0.1472, 0.1412, 0.8364]], "relaxed_in": "r²SCAN", "starting_structure": "a calculated one from the Alexandria database"}, "ground_state": {"method": "r²SCAN", "program": "dft", "energy_above_hull_meV_per_atom": 83, "magnetic_order": "none"}, "notes_on_the_results": {"notes": ["The plasma frequency is 4.29 eV along b, 4.13 at 15° from the normal to the bc plane and 3.93 at 15° from c, with a root mean square of 4.12. On their own k-mesh, these sums have 0.42 states per eV and atom at the Fermi level.", "The resistivity times λ is 16.0 × 10⁻¹⁶ Ω m² along b, 16.7 at 18° from the normal to the bc plane and 18.1 at 18° from c, with a harmonic mean of 16.9."]}, "run_times": {"this_property": ["r²SCAN single point with band energies, 5 runs (12 atoms, 192 k-points): from 15 s (bands at 96 k-points) to 31 s (bands at 248 k-points) on 16 vCPUs, summing to 2.2 min.", "BoltzTraP2, band interpolation and Boltzmann transport, 3 runs (12 atoms, 7 bands): from 4 s (248 irreducible k-points) to 9 s (672 irreducible k-points) on 4 vCPUs (Intel Xeon), summing to 18 s.", "Together these used 36 vCPU-minutes."]}}